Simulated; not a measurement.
{"formula": "BaMgZn2In2", "space_group": "P-3m1", "property": "relaxed structure and formation energy", "method": {"name": "r²SCAN", "program": "dft", "known_error": "On alloys and other crystals with few anions or none in our tests, it missed measured formation enthalpies by 0.05 eV per atom and volumes by 1.5% on average. Its competing phases and elements may have used any of our builds. Put on one zero, their energies agreed within 0.13 meV per atom in nine of ten, but about one magnetic run in fifty ended in another state."}, "notes": ["A learned potential took the relaxation's first steps, and DFT finished it. No distortion of lower symmetry was looked for, except any that an order of spins or orbitals brings, so the crystal may be unstable against one.", "The hull is built from a list of measured and predicted phases of these elements, in the same method. Most of those were relaxed by a learned potential and then loosely by DFT, which in a few left the potential's cell as it was.", "The states at the Fermi level are averaged over about 0.1 eV.", "Our list of phases has no other structure of this formula, so none was compared."], "structure": {"cell": {"a": 4.663, "c": 8.08}, "sites": [["Ba", "1a", 0, 0, 0], ["Mg", "1b", 0, 0, 0.5], ["Zn", "2d", "1/3", "2/3", 0.3142], ["In", "2d", "1/3", "2/3", 0.7]], "relaxed_in": "r²SCAN", "before_relaxation": {"source": "a calculated one from the Alexandria database", "space_group": "P-3m1", "cell": {"a": 4.756, "c": 7.982}, "sites": [["Ba", "1a", 0, 0, 0], ["Mg", "1b", 0, 0, 0.5], ["Zn", "2d", "1/3", "2/3", 0.3067], ["In", "2d", "1/3", "2/3", 0.6984]]}}, "values": {"formation_energy_eV_per_atom": -0.317, "energy_above_hull_meV_per_atom": 94, "cohesive_energy_eV_per_atom": 2.23, "band_gap_eV": 0.0, "states_at_fermi_level_per_eV_per_atom": 0.41, "unenhanced_sommerfeld_coefficient_mJ_per_K2_per_mol_of_atoms": 0.96, "density_g_per_cm3": 5.7, "volume_Å3_per_atom": 25.35, "magnetic_order": "none", "dimensions_of_bonding": 3, "is_polar": false, "nearest_neighbours_Å": {"Zn–In": 2.69, "Mg–Zn": 3.08, "Ba–In": 3.62}, "neighbours": {"Ba": "6 In at 3.62 Å, 6 Zn at 3.70 Å and 2 Mg at 4.04 Å", "Mg": "6 Zn at 3.08 Å, 6 In at 3.14 Å and 2 Ba at 4.04 Å", "Zn": "4 In (3 at 2.69 and 1 at 3.12 Å), 3 Mg at 3.08 Å and 3 Ba at 3.70 Å", "In": "4 Zn (3 at 2.69 and 1 at 3.12 Å), 3 Mg at 3.14 Å and 3 Ba at 3.62 Å"}, "lowest_mixture_of_other_formulas": [{"formula": "BaIn2", "space_group": "Imma", "share_of_atoms": 0.5, "formation_energy_eV_per_atom": -0.655, "structure_is_from": "the Materials Project"}, {"formula": "MgZn2", "space_group": "P6_3/mmc", "share_of_atoms": 0.5, "formation_energy_eV_per_atom": -0.165, "structure_is_from": "the Materials Project"}], "energy_above_that_mixture_meV_per_atom": 94}, "notes_on_the_results": {"notes": ["The formation energy is relative to bcc Ba, hcp Mg, hcp Zn and tetragonal In.", "No lower state came from starting with parallel spins."]}, "run_times": {"relaxation_and_ground_state": ["The learned potential PET-MAD, first guess at the structure, which DFT may not use (6 atoms): 12 s on 4 vCPUs (AMD EPYC).", "r²SCAN single point, 5 runs (6 atoms): from 7 s (243 k-points, light settings) to 16 s (243 k-points, spin-polarised, light settings) on 4 vCPUs (Intel Xeon), summing to 60 s.", "r²SCAN relaxation (6 atoms, 288 k-points, 4 steps): 22 s on 4 vCPUs (Intel Xeon).", "r²SCAN single point with band energies (6 atoms, 375 k-points, bands at 161 k-points): 34 s on 4 vCPUs (Intel Xeon).", "Together these used 8.5 vCPU-minutes."]}}